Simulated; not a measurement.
{"molecule": "SnMe3(CH2tBu)", "what": "How trimethyl(neopentyl)tin ionises, takes up an electron and breaks into ions, in the gas", "formula": "C8H20Sn", "ligands": {"Me": "methyl", "CH2tBu": "neopentyl"}, "about": "Each species is calculated as one molecule in vacuum, in its lowest form found. Molecules are chosen to fill series, and some have never been made.", "series": ["The ions of MMe3(CH2tBu), in the gas", "The ions of SnMe3X, in the gas", "Ions by the loss of Me from MMe3(CH2tBu), in the gas", "Ions by the loss of Me from SnMe3X, in the gas", "Ions by the loss of CH2tBu from MMe3(CH2tBu), in the gas", "Ions by the loss of X from SnMe3X, in the gas"], "method": {"program": "PySCF 2.15.1, with density fitting. Our own code converges most of its orbitals, by direct minimisation, moves the atoms, and does some of its sums in a faster order.", "structures": "Relaxed in ωB97X-D3(BJ) and def2-TZVP (def2-SVP on C and H past 12 atoms), with core potentials beyond Kr, and with diffuse s and p functions for an anion. Differences of its forces gave the harmonic vibrations. Hirshfeld's charges and spins rest on spherical, spin-restricted Hartree–Fock atoms in their ground configurations, with fractional fillings.", "search": "A neutral's shapes, conformers and spins were searched with the learned potential OrbMol-v2, and then with DFT. Each ion was relaxed in its likely spins, first in def2-SVP, from the neutral's structure, from forms that the potential proposed and, with up to 8 atoms, from stretched and bent ones. It's the lowest form that any start reached, even if its bonds changed. Other isomers weren't searched for, and may lie lower.", "energies": "Differences of single points on those structures, with all electrons and scalar relativity (X2C), in x2c-TZVPPall with diffuse s, p and d functions (on H, x2c-TZVPall with a diffuse s). Each electronic state is the lowest found in ωB97X-D3(BJ), and the other methods start from it. Open shells are unrestricted, and so is a singlet where that was found to lower it. The main method is ωB97M-V, whose VV10 term is added after convergence, and B2GP-PLYP is a double hybrid. Each species has the spin that is lowest in ωB97M-V, unless all three other functionals put another lower. PBE0, and r²SCAN more so, tend to spread a hole or an extra electron too widely, which makes such ions too stable. An anion counts only if it holds its electron, in ωB97M-V and at its own structure, since the energy of one that doesn't depends on the basis.", "shared_terms": "Every method's value includes the same spin–orbit shift, from two-component X2C with Boettger's screening, in a split-valence basis, with 30% exact and 70% non-collinear Slater exchange, whose spin part is scaled where a transition metal's spin would otherwise change. In tests that scaling itself lowered a state by up to 0.14 eV (2% of an ionisation energy), and which states had it isn't recorded. The shift can also miss much of a degenerate level's lowering, which matters most in small radicals of heavy metals. Adiabatic values and thresholds are for 0 K, with the same unscaled zero-point energies. Vertical ones have none. An affinity is positive where the anion lies below the neutral.", "neutrals_whose_search_was_refined_in_PBE0-D3(BJ)_in_dft": ["SnMe3(CH2tBu)", "CH3", "SnMe3", "CH2tBu"]}, "checks_against_measurements": ["On 58 measured vertical ionisation energies of main-group molecules (all closed-shell, and mostly halides, hydrides and organics), ωB97M-V is off by a mean of 0.14 eV (1.3%), which passes the limit of 3% that was set beforehand, as do its trends. It had no case like this one, so this counts as unchecked.", "On 34 measured adiabatic ionisation energies of main-group molecules (mostly small hydrides, halides and alkyls, and none of Ga, In, Sn or Zn), ωB97M-V is off by a mean of 0.16 eV (1.6%), which passes the limit of 3% that was set beforehand, as do its trends. It had no case like this one, so this counts as unchecked.", "On 16 measured thresholds of dissociative ionisation (of halomethanes, three hydrides and three carbonyls), ωB97M-V is off by a mean of 0.25 eV (2.1%), which passes the limit of 3% that was set beforehand, as do its trends. It had no case like this one, so this counts as unchecked.", "Vertical affinities and the other thresholds have no check of their own."], "check_of_the_search": "120 of these molecules, of up to 25 atoms, were drawn at random and calculated again from other starts, with twice the search. Of 63 main-group ones, 59 kept their ionisation energies and adiabatic affinity within 0.05 eV (about 0.5% of an ionisation energy), and in 1 a value changed by over 0.2 eV or only one search found the ion. Of 57 with a transition metal, 54 kept their ionisation energies and adiabatic affinity within 0.05 eV (about 0.5% of an ionisation energy), and in none a value changed by over 0.2 eV or only one search found the ion.", "check_in_a_second_code": "Psi4 1.11 repeated ωB97M-V's single points for 56 small molecules drawn at random, from its own first guess and with no search for the electronic state. Of 99 adiabatic ionisation energies and affinities, 88 agree within 0.02 eV (about 0.2% of an ionisation energy, or 1% of an affinity), and 9 differ by over 0.1 eV. In 8 of those Psi4's total energies are the higher, as they would be if it stopped in a higher state. The median difference is 0.3 meV. ", "ionisation": {"vertical_ionisation_energy": {"eV": {"ωB97M-V": 9.05, "PBE0-D3(BJ)": 8.79, "r²SCAN-D4": 8.63, "B2GP-PLYP-D3(BJ)": 8.98}, "agreement": "They agree on its sign, and span 0.42 eV (5% of ωB97M-V's).", "of_which_eV": {"spin–orbit": -0.03}}, "adiabatic_ionisation_energy": {"eV": {"ωB97M-V": 8.11, "PBE0-D3(BJ)": 7.93, "r²SCAN-D4": 7.82, "B2GP-PLYP-D3(BJ)": 8.07}, "agreement": "They agree on its sign, and span 0.29 eV (4% of ωB97M-V's).", "of_which_eV": {"zero-point": -0.03, "spin–orbit": 0.0}}, "the_ion's_relaxation_from_the_neutral's_structure_in_ωB97M-V_eV": -0.94, "the_orbital_that_is_emptied_in_ωB97M-V": {"percent_on": {"C 2p": 70, "Sn 5p": 17, "H 1s": 8}, "rms_radius_Å": 2.1, "without_that_electron_it_is_a": "doublet"}}, "attachment": {"notes": ["At the neutral's structure, SnMe3(CH2tBu)⁻ isn't bound in these calculations, so no vertical affinity is given.", "No form of SnMe3(CH2tBu)⁻ was found that holds its electron and lies less than 1 eV above SnMe3(CH2tBu), in ωB97X-D3(BJ) and without zero-point energy."]}, "breaking": {"a_threshold_is": "The least energy that an electron has to bring, for two parts at rest in their lowest forms. An ion can appear later than that, since no barrier or rate of breaking is calculated, and attachment happens only at the molecule's resonances, which aren't calculated either. A negative threshold means that the step gives out energy. To break a bond into neutrals or an ion pair, an electron usually has to excite the molecule first, which can take several eV more than the energy given. Only the breaks that are listed were calculated, and another, such as one within a ligand or the loss of H2 or HX, may need less.", "breaks": [{"parts": [{"species": "SnMe2(CH2tBu)", "name": "dimethyl(neopentyl)tin", "spins": {"SnMe2(CH2tBu)": "doublet", "SnMe2(CH2tBu)⁺": "singlet", "SnMe2(CH2tBu)⁻": "singlet"}, "in_ωB97M-V_eV": {"adiabatic ionisation energy": 6.03, "adiabatic electron affinity": 1.66}}, {"species": "CH3", "name": "methyl radical", "spins": {"CH3": "doublet", "CH3⁺": "singlet", "CH3⁻": "singlet"}, "in_ωB97M-V_eV": {"adiabatic ionisation energy": 9.74, "adiabatic electron affinity": 0.05}}], "thresholds": [{"bond dissociation energy at 0 K": "SnMe3(CH2tBu) → SnMe2(CH2tBu) + CH3", "eV": {"ωB97M-V": 2.98, "PBE0-D3(BJ)": 2.86, "r²SCAN-D4": 2.66, "B2GP-PLYP-D3(BJ)": 2.89}, "agreement": "They agree on its sign, and span 0.32 eV (11% of ωB97M-V's).", "of_which_eV": {"zero-point": -0.2, "spin–orbit": 0.0}}, {"dissociative ionisation": "e⁻ + SnMe3(CH2tBu) → SnMe2(CH2tBu)⁺ + CH3 + 2 e⁻", "eV": {"ωB97M-V": 9.01, "PBE0-D3(BJ)": 8.88, "r²SCAN-D4": 8.77, "B2GP-PLYP-D3(BJ)": 8.92}, "agreement": "They agree on its sign, and span 0.24 eV (3% of ωB97M-V's).", "of_which_eV": {"zero-point": -0.17, "spin–orbit": 0.0}, "dissociation_energy_of_SnMe3(CH2tBu)⁺_into_these_in_ωB97M-V_eV": 0.9}, {"dissociative ionisation": "e⁻ + SnMe3(CH2tBu) → SnMe2(CH2tBu) + CH3⁺ + 2 e⁻", "eV": {"ωB97M-V": 12.71, "PBE0-D3(BJ)": 12.85, "r²SCAN-D4": 12.81, "B2GP-PLYP-D3(BJ)": 12.67}, "agreement": "They agree on its sign, and span 0.18 eV (1% of ωB97M-V's).", "of_which_eV": {"zero-point": -0.16, "spin–orbit": 0.0}, "dissociation_energy_of_SnMe3(CH2tBu)⁺_into_these_in_ωB97M-V_eV": 4.61}, {"dissociative attachment": "e⁻ + SnMe3(CH2tBu) → SnMe2(CH2tBu)⁻ + CH3", "eV": {"ωB97M-V": 1.32, "PBE0-D3(BJ)": 1.3, "r²SCAN-D4": 1.05, "B2GP-PLYP-D3(BJ)": 1.25}, "agreement": "They agree on its sign, and span 0.27 eV (20% of ωB97M-V's).", "of_which_eV": {"zero-point": -0.28, "spin–orbit": 0.0}}, {"dissociative attachment": "e⁻ + SnMe3(CH2tBu) → SnMe2(CH2tBu) + CH3⁻", "eV": {"ωB97M-V": 2.92, "PBE0-D3(BJ)": 2.93, "r²SCAN-D4": 2.79, "B2GP-PLYP-D3(BJ)": 2.94}, "agreement": "They agree on its sign, and span 0.15 eV (5% of ωB97M-V's).", "of_which_eV": {"zero-point": -0.23, "spin–orbit": 0.0}}, {"ion pair": "e⁻ + SnMe3(CH2tBu) → SnMe2(CH2tBu)⁺ + CH3⁻ + e⁻", "eV": {"ωB97M-V": 8.96, "PBE0-D3(BJ)": 8.95, "r²SCAN-D4": 8.9, "B2GP-PLYP-D3(BJ)": 8.97}, "agreement": "They agree on its sign, and span 0.07 eV (1% of ωB97M-V's).", "of_which_eV": {"zero-point": -0.2, "spin–orbit": 0.0}}]}, {"parts": [{"species": "SnMe3", "name": "trimethyltin", "spins": {"SnMe3": "doublet", "SnMe3⁺": "singlet", "SnMe3⁻": "singlet"}, "in_ωB97M-V_eV": {"adiabatic ionisation energy": 6.3, "adiabatic electron affinity": 1.56}}, {"species": "CH2tBu", "name": "neopentyl radical", "spins": {"CH2tBu": "doublet", "CH2tBu⁺": "singlet", "CH2tBu⁻": "singlet"}, "in_ωB97M-V_eV": {"adiabatic ionisation energy, to CH2tBu⁺ (rearranged)": 6.37, "adiabatic electron affinity": 0.12}, "notes": ["CH2tBu⁺ has 1 stretched or broken C–C bond (2.40 Å) and 1 new C–C contact at a bonding distance (1.57 Å)."]}], "thresholds": [{"bond dissociation energy at 0 K": "SnMe3(CH2tBu) → SnMe3 + CH2tBu", "eV": {"ωB97M-V": 2.91, "PBE0-D3(BJ)": 2.77, "r²SCAN-D4": 2.57, "B2GP-PLYP-D3(BJ)": 2.88}, "agreement": "They agree on its sign, and span 0.34 eV (12% of ωB97M-V's).", "of_which_eV": {"zero-point": -0.17, "spin–orbit": 0.0}}, {"dissociative ionisation": "e⁻ + SnMe3(CH2tBu) → SnMe3⁺ + CH2tBu + 2 e⁻", "eV": {"ωB97M-V": 9.21, "PBE0-D3(BJ)": 9.06, "r²SCAN-D4": 8.97, "B2GP-PLYP-D3(BJ)": 9.17}, "agreement": "They agree on its sign, and span 0.24 eV (3% of ωB97M-V's).", "of_which_eV": {"zero-point": -0.15, "spin–orbit": 0.0}, "dissociation_energy_of_SnMe3(CH2tBu)⁺_into_these_in_ωB97M-V_eV": 1.11}, {"dissociative ionisation": "e⁻ + SnMe3(CH2tBu) → SnMe3 + CH2tBu⁺ (rearranged) + 2 e⁻", "eV": {"ωB97M-V": 9.28, "PBE0-D3(BJ)": 9.19, "r²SCAN-D4": 9.04, "B2GP-PLYP-D3(BJ)": 9.33}, "agreement": "They agree on its sign, and span 0.29 eV (3% of ωB97M-V's).", "of_which_eV": {"zero-point": -0.12, "spin–orbit": 0.0}, "dissociation_energy_of_SnMe3(CH2tBu)⁺_into_these_in_ωB97M-V_eV": 1.17}, {"dissociative attachment": "e⁻ + SnMe3(CH2tBu) → SnMe3⁻ + CH2tBu", "eV": {"ωB97M-V": 1.35, "PBE0-D3(BJ)": 1.29, "r²SCAN-D4": 1.06, "B2GP-PLYP-D3(BJ)": 1.31}, "agreement": "They agree on its sign, and span 0.29 eV (21% of ωB97M-V's).", "of_which_eV": {"zero-point": -0.24, "spin–orbit": 0.0}}, {"dissociative attachment": "e⁻ + SnMe3(CH2tBu) → SnMe3 + CH2tBu⁻", "eV": {"ωB97M-V": 2.79, "PBE0-D3(BJ)": 2.8, "r²SCAN-D4": 2.62, "B2GP-PLYP-D3(BJ)": 2.85}, "agreement": "They agree on its sign, and span 0.23 eV (8% of ωB97M-V's).", "of_which_eV": {"zero-point": -0.21, "spin–orbit": 0.0}}, {"ion pair": "e⁻ + SnMe3(CH2tBu) → SnMe3⁻ + CH2tBu⁺ (rearranged) + e⁻", "eV": {"ωB97M-V": 7.72, "PBE0-D3(BJ)": 7.71, "r²SCAN-D4": 7.53, "B2GP-PLYP-D3(BJ)": 7.77}, "agreement": "They agree on its sign, and span 0.24 eV (3% of ωB97M-V's).", "of_which_eV": {"zero-point": -0.19, "spin–orbit": 0.0}}]}], "notes": ["In ωB97M-V the lowest dissociative ionisation here is e⁻ + SnMe3(CH2tBu) → SnMe2(CH2tBu)⁺ + CH3 + 2 e⁻, at 9.01 eV. It's the lowest in the other methods too.", "In ωB97M-V the lowest dissociative attachment here is e⁻ + SnMe3(CH2tBu) → SnMe2(CH2tBu)⁻ + CH3, at 1.32 eV. It's the lowest in the other methods too."]}, "structures": [{"species": "SnMe3(CH2tBu)", "spin": "singlet", "in_ωB97X-D3(BJ)": {"parts": [{"part": "Sn", "count": 1, "Hirshfeld_charge_e": 0.49}, {"part": "Me", "count": 3, "distances_Å": {"Sn–C": 2.137}, "Hirshfeld_charge_e": -0.14}, {"part": "CH2tBu", "count": 1, "distances_Å": {"Sn–C": 2.146}, "Hirshfeld_charge_e": -0.09}], "angles_degrees": {"C–Sn–C": [107, 108, 110, 115]}, "zero_point_energy_eV": 7.05, "atoms_Å": "Sn 0.000 0.000 0.000; C 0.684 -0.348 1.995; H 0.599 -1.415 2.251; H 1.736 -0.048 2.109; H 0.083 0.227 2.715; C 1.280 -1.056 -1.348; H 2.326 -0.727 -1.253; H 0.965 -0.914 -2.392; H 1.237 -2.132 -1.119; C -1.970 -0.808 -0.190; H -2.666 -0.302 0.496; H -2.346 -0.678 -1.216; H -1.975 -1.883 0.044; C 1.535 2.528 -2.168; C 1.115 2.889 -0.735; C 0.825 4.398 -0.669; C 2.260 2.557 0.233; C -0.158 2.112 -0.345; H 0.734 2.771 -2.885; H 2.437 3.088 -2.466; H 1.760 1.455 -2.263; H -0.010 4.667 -1.337; H 1.706 4.988 -0.973; H 0.549 4.702 0.354; H 3.150 3.172 0.020; H 2.563 1.500 0.149; H 1.961 2.741 1.278; H -0.562 2.521 0.598; H -0.942 2.274 -1.105"}}, {"species": "SnMe3(CH2tBu)⁺", "spin": "doublet", "⟨S²⟩_in_ωB97M-V": 0.75, "starts_relaxed": {"by the learned potential": 28, "by DFT": 3}, "in_ωB97X-D3(BJ)": {"parts": [{"part": "Sn", "count": 1, "Hirshfeld_charge_e": 0.64, "Hirshfeld_spin": 0.18}, {"part": "Me", "count": 3, "distances_Å": {"Sn–C": 2.108}, "Hirshfeld_charge_e": -0.01, "Hirshfeld_spin": 0.03}, {"part": "CH2tBu", "count": 1, "distances_Å": {"Sn–C": 2.474}, "Hirshfeld_charge_e": 0.39, "Hirshfeld_spin": 0.72}], "angles_degrees": {"C–Sn–C": [93, 100, 106, 117, 118]}, "zero_point_energy_eV": 7.019, "atoms_Å": "Sn 0.000 0.000 0.000; C 0.681 0.064 1.994; H 0.514 -0.931 2.438; H 1.752 0.299 2.043; H 0.110 0.800 2.575; C 1.297 -0.750 -1.481; H 2.322 -0.377 -1.353; H 0.929 -0.511 -2.487; H 1.307 -1.846 -1.365; C -2.061 -0.350 -0.282; H -2.660 0.292 0.379; H -2.346 -0.178 -1.329; H -2.270 -1.402 -0.030; C 1.475 2.835 -2.258; C 1.058 3.115 -0.809; C 0.683 4.626 -0.667; C 2.197 2.794 0.172; C -0.216 2.424 -0.445; H 0.664 3.077 -2.962; H 2.346 3.451 -2.525; H 1.758 1.782 -2.403; H -0.149 4.903 -1.332; H 1.566 5.218 -0.956; H 0.415 4.885 0.368; H 3.060 3.444 -0.030; H 2.543 1.753 0.060; H 1.891 2.953 1.218; H -0.595 2.558 0.580; H -0.994 2.324 -1.215"}}], "run_times": ["ωB97X-D3(BJ) relaxations of a neutral species, with its vibrations, and its single points in four functionals and with spin–orbit coupling, and its ions at that structure, its Hartree–Fock orbitals and its dipole in small fields, in PySCF (29 atoms): 1,198 s on 16 vCPUs (AMD EPYC).", "search over the ions' shapes, conformers and spins, with the learned potential OrbMol-v2, 5 runs (4 to 29 atoms): 24 to 210 s each on 4 vCPUs (AMD EPYC).", "ωB97X-D3(BJ) relaxations of a cation, with its vibrations, and its single points in four functionals and with spin–orbit coupling, in PySCF (29 atoms): 777 s on 16 vCPUs (AMD EPYC).", "ωB97X-D3(BJ) relaxations of an anion, in PySCF (29 atoms): 487 s on 16 vCPUs (AMD EPYC).", "search over shapes, conformers and spins, with the learned potential OrbMol-v2 (25 atoms): 47 s on 4 vCPUs (AMD EPYC).", "ωB97X-D3(BJ) relaxations of a neutral species, with its vibrations, and its single points in four functionals and with spin–orbit coupling, and its ions at that structure, its Hartree–Fock orbitals and its dipole in small fields, in PySCF (25 atoms): 2,339 s on 8 vCPUs (AMD EPYC).", "ωB97X-D3(BJ) relaxations of a cation, with its vibrations, and its single points in four functionals and with spin–orbit coupling, in PySCF (25 atoms): 874 s on 8 vCPUs (AMD EPYC).", "ωB97X-D3(BJ) relaxations of an anion, with its vibrations, and its single points in four functionals and with spin–orbit coupling, in PySCF (25 atoms): 1,041 s on 8 vCPUs (AMD EPYC).", "ωB97X-D3(BJ) relaxations of a neutral species, with its vibrations, and its single points in four functionals and with spin–orbit coupling, and its ions at that structure, its Hartree–Fock orbitals and its dipole in small fields, in PySCF, 3 runs (4 to 16 atoms): 35 to 777 s each on 4 vCPUs (AMD EPYC).", "ωB97X-D3(BJ) relaxations of a cation, with its vibrations, and its single points in four functionals and with spin–orbit coupling, in PySCF, 3 runs (4 to 16 atoms): 17 to 286 s each on 4 vCPUs (AMD EPYC).", "ωB97X-D3(BJ) relaxations of an anion, with its vibrations, and its single points in four functionals and with spin–orbit coupling, in PySCF, 3 runs (4 to 16 atoms): 29 to 432 s each on 4 vCPUs (AMD EPYC)."]}